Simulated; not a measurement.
{"film": "amorphous InGaZnO₄ of low density (5.24 g/cm³)", "defect": "an oxygen vacancy", "method": "Plane-wave PAW DFT in VASP 6.6.1, with the potentials In_d, Ga_d_GW, Zn, O and H, at 450 eV, in a periodic amorphous cell of about 72 metal atoms, made self-consistent at the one k-point (¼, ¼, ¼). Each run begins with a rough one in PBEsol, which in a charged cell gives a BRMIX warning, as it starts from neutral atoms. Every run is a single point at a structure that r²SCAN relaxed in our DFT code, in a cell that a learned potential had quenched. A defect's structure is a minimum from a search about one site. It needn't be the lowest there, nor its charge the stable one. The cell has one defect for about 100 O, and a uniform background cancels any charge. Its O are matched to the perfect film's by the least movement, which also names any vacant site, and a distance from the defect is from the nearest of that site and its H. The O K edge is the absorption of X-rays by one O's 1s electron, in the dipole approximation, as the mean of three polarisations. The cell is made self-consistent, without spin, with a whole 1s electron or half of one taken from that O and from the cell, in the meta-GGA r²SCAN or LAK. With that density held, the empty levels are found at four special k-points. A line's energy is its level, plus the cost in total energy of the whole hole in the same functional, plus one constant for each method, which puts crystalline ZnO's highest peak at 537.6 eV, the median of seven published spectra, which span 1.1 eV. Lines are Gaussians, 1 eV wide at half height, and there are no vibrations or excitations of a second electron. Everything is for 528 to 548 eV. The edge is where the cross-section first reaches 0.25 Mb, the mean energy is weighted by it, and a peak is a maximum that stands out by 3% of the highest. An initial-state shift is the depth of r²SCAN's 1s level with no hole, less the mean in the perfect cell. For that, the levels of the half of the atoms that lie furthest from the defect are aligned with the perfect cell's. The O is the hydroxyl's, or at a vacancy the one within 4 Å whose level the vacancy changes most, up or down. It's compared with the O at the same site of the perfect film. A film's spectrum would be the mean over all its O. The initial-state shifts aren't corrected for the charged defect's periodic images or background. In, Ga and Zn count as bonded to O within 2.65, 2.35 and 2.5 Å, and to H within 2.45, 2.2 and 2.25, and H to O within 1.3.", "film's_making": "The film is modelled by 8 cubic, periodic and stoichiometric cells of 168 atoms, with no surface and no hydrogen of their own. A learned potential cooled each from a melt, at 10 K/ps from 1,900 to 700 K, in a swollen box that it then released, which left it less dense, with wider voids. r²SCAN relaxed the cells to zero pressure, though a cube keeps a shear stress of about 1 GPa, and aged them: it put a vacancy (neutral, and +2) or a proton at each O, or a hydride beside each metal atom, relaxed, undid that and relaxed again, and kept any form that was over 0.04 eV lower with no O–O or metal–metal bond. A wider search can still find lower ones. A sputtered or ALD film isn't made so, and its structure may differ.", "known_errors": "At three sites in r²SCAN with a whole hole, a 3×3×3 mesh in place of the four k-points changed the cross-section by 1% on average, and moved the edge and peaks by at most 0.1 eV, though a faint peak can come or go. No larger cell was tried, and no second code has repeated a spectrum.", "lab_check": "Six measured peaks of crystalline β-Ga₂O₃, In₂O₃ and Mg(OH)₂ were compared with our nearest ones. On the scale that we had fixed beforehand, from the highest peaks of ZnO and MgO, r²SCAN's with a whole hole were 1.0 eV off on average, or 30% of the peaks' spacing, which misses our bar of 15%. That matched different peaks of MgO, so after seeing the spectra we set the scale here on ZnO alone. On it the miss is 0.5 eV (15%) with a whole hole in either functional, which is no fresh test. Half a hole does as well on the oxides, but gives no separate first peak in the hydroxide. The heights weren't checked, and we found no measured spectrum of a film like these or of a defect.", "series": "O K edges: oxygen vacancies in amorphous InGaZnO₄ of low density (5.24 g/cm³)", "cell": {"name": "cell 7, site 77", "atoms_with_no_defect": "In24 Ga24 Zn24 O96", "side_Å": 13.43, "film's_density_g/cm³": 5.24}, "charge": "+2", "metals_about_the_vacant_site_in_the_perfect_film": "InGaZn", "atoms_within_4_Å_of_the_defect_or_described_below,_by_their_numbers_in_this_cell,_xyz_in_Å": "the vacant site: 0.00 0.00 0.00; Zn 57: -0.93 -1.70 -1.14; O 119: 0.59 -2.68 -0.90; O 83: -1.46 -0.55 -2.51; O 97: 2.94 -0.27 -0.46; O 103: 1.36 -2.11 1.66; Ga 36: 2.63 -0.85 1.25; O 118: -1.13 2.65 1.07; O 146: 0.75 2.24 -2.03; Zn 63: -0.92 1.26 -2.97; In 6: -0.69 3.22 -0.81; O 157: -2.50 -2.30 -0.12; O 132: 2.07 0.34 2.68; Zn 55: 2.83 1.65 -1.00; Zn 60: -0.71 2.08 2.84; O 126: -2.22 2.35 -1.92; O 94: -0.52 0.37 3.73; Zn 71: 0.61 -3.69 0.72; O 72: 2.76 2.55 0.76; In 18: 0.96 -1.35 3.55; O 147: -3.77 0.68 0.99", "about_this_form": ["This form is a minimum in r²SCAN, but not in HSE06. Relaxing it in HSE06 in our DFT code led to another structure, with a move of 0.5 Å and a formation energy about 0.1 eV lower. All values here, HSE06's included, are at r²SCAN's structure.", "The film doesn't go back once this defect is undone, so its changes include a lasting rearrangement."], "O": "atom 119", "is": "the most changed O within 4 Å", "neighbours_(and_how_many_O_each_metal_has)": "Zn at 1.83 Å (3 O), Zn at 1.86 Å (4 O), Zn at 1.91 Å (4 O)", "from_the_defect_Å": 2.89, "in_the_perfect_film": "Zn at 1.90 Å (4 O), Ga at 1.92 Å (4 O), Zn at 2.02 Å (4 O), Zn at 2.04 Å (4 O)", "moved_from_there_Å": 0.15, "initial-state_shift_in_r²SCAN_eV": -0.83, "of_which_the_change_from_the_perfect_film_eV": -0.93, "absorption_in_the_perfect_film": {"cross-section_in_Mb_at_every_0.5_eV_from_528_eV": {"r²SCAN, whole hole": "0.00 0.00 0.00 0.00 0.00 0.00 0.01 0.04 0.10 0.20 0.32 0.53 0.82 1.06 1.17 1.22 1.18 1.10 1.05 0.97 0.74 0.58 0.55 0.55 0.51 0.47 0.49 0.49 0.46 0.46 0.45 0.41 0.38 0.39 0.40 0.38 0.33 0.29 0.29 0.31 0.33", "r²SCAN, half a hole": "0.00 0.00 0.00 0.00 0.00 0.01 0.03 0.08 0.13 0.20 0.29 0.43 0.62 0.85 1.01 1.09 1.18 1.24 1.32 1.37 1.11 0.83 0.71 0.68 0.65 0.65 0.64 0.63 0.62 0.58 0.53 0.50 0.52 0.54 0.51 0.45 0.37 0.34 0.35 0.37 0.38", "LAK, whole hole": "0.00 0.00 0.00 0.00 0.00 0.00 0.01 0.05 0.13 0.23 0.37 0.61 0.88 1.03 1.09 1.12 1.13 1.08 1.01 0.87 0.65 0.54 0.54 0.55 0.50 0.47 0.48 0.47 0.45 0.44 0.43 0.40 0.38 0.39 0.39 0.35 0.31 0.28 0.29 0.31 0.33"}, "peaks_in_eV_(and_Mb)": {"r²SCAN, whole hole": "535.5 (1.22)", "r²SCAN, half a hole": "537.3 (1.39)", "LAK, whole hole": "535.8 (1.13)"}, "edge_eV": {"r²SCAN, whole hole": 532.74, "r²SCAN, half a hole": 532.81, "LAK, whole hole": 532.6}, "mean_energy_eV": {"r²SCAN, whole hole": 538.71, "r²SCAN, half a hole": 539.12, "LAK, whole hole": 538.64}}, "absorption_with_the_defect": {"cross-section_in_Mb_at_every_0.5_eV_from_528_eV": {"r²SCAN, whole hole": "0.00 0.00 0.00 0.00 0.01 0.05 0.12 0.23 0.36 0.57 0.76 0.79 0.78 0.82 0.85 0.82 0.76 0.74 0.70 0.64 0.57 0.50 0.49 0.50 0.49 0.48 0.47 0.47 0.47 0.47 0.51 0.52 0.50 0.45 0.41 0.37 0.35 0.36 0.37 0.40 0.41", "r²SCAN, half a hole": "0.00 0.00 0.00 0.01 0.04 0.09 0.15 0.22 0.34 0.51 0.66 0.76 0.79 0.80 0.86 0.88 0.90 0.94 0.90 0.85 0.76 0.65 0.59 0.58 0.58 0.58 0.57 0.54 0.52 0.57 0.62 0.63 0.59 0.54 0.49 0.45 0.42 0.42 0.44 0.44 0.45", "LAK, whole hole": "0.00 0.00 0.00 0.01 0.02 0.08 0.18 0.31 0.48 0.66 0.71 0.67 0.69 0.79 0.84 0.82 0.78 0.73 0.66 0.59 0.51 0.48 0.48 0.48 0.48 0.47 0.47 0.46 0.44 0.46 0.49 0.49 0.47 0.42 0.38 0.36 0.33 0.33 0.37 0.40 0.40"}, "peaks_in_eV_(and_Mb)": {"r²SCAN, whole hole": "535.0 (0.85), 543.4 (0.52)", "r²SCAN, half a hole": "536.5 (0.94), 543.4 (0.63)", "LAK, whole hole": "532.9 (0.72), 535.0 (0.84), 543.2 (0.49)"}, "edge_eV": {"r²SCAN, whole hole": 531.59, "r²SCAN, half a hole": 531.66, "LAK, whole hole": 531.3}, "mean_energy_eV": {"r²SCAN, whole hole": 538.72, "r²SCAN, half a hole": 538.96, "LAK, whole hole": 538.58}}, "change_from_the_perfect_film_eV": {"edge": {"r²SCAN, whole hole": -1.15, "r²SCAN, half a hole": -1.15, "LAK, whole hole": -1.3}, "mean energy": {"r²SCAN, whole hole": 0.01, "r²SCAN, half a hole": -0.16, "LAK, whole hole": -0.07}}, "run_times": ["r²SCAN ground state, with core levels and field gradients, in VASP, 2 runs (167 to 168 atoms): 525 to 767 s each on 16 vCPUs (AMD EPYC).", "r²SCAN single point with a core hole, and its absorption at that density, in VASP, 2 runs (167 to 168 atoms): 1,678 to 2,355 s each on 16 vCPUs (AMD EPYC, Intel Xeon).", "r²SCAN single point with half a core hole, and its absorption at that density, in VASP, 2 runs (167 to 168 atoms): 1,731 to 2,576 s each on 16 vCPUs (Intel Xeon).", "LAK single point with a core hole, and its absorption at that density, in VASP, 2 runs (167 to 168 atoms): 1,859 to 2,663 s each on 16 vCPUs (AMD EPYC, Intel Xeon).", "LAK ground state, with core levels and field gradients, in VASP, 2 runs (167 to 168 atoms): 810 to 939 s each on 16 vCPUs (AMD EPYC, Intel Xeon)."]}